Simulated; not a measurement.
{"formula": "Sr3Cu3Zn", "space_group": "Cmcm", "property": "Bader charges", "method": {"name": "r²SCAN, with Bader's analysis of the density", "program": "our DFT code", "known_error": "In our tests on over 100 crystals, our DFT code's and VASP's mean charges of an element differed by 0.01 e in the median, and by about 0.3 e at most, in perchlorates, where our DFT code's match a calculation with all the electrons."}, "notes": ["Sites are numbered by element in the order of the structure's list, and are given only where an element's atoms differ by 0.05 e or more.", "A Bader charge is not an oxidation state: in a salt it's usually smaller, and in an alloy it also counts how the atoms share the space.", "Our own script averages the atoms' charges, and gives any maximum of the density on a bond between two like atoms of a non-metal or metalloid to those atoms.", "Electrons between the atoms, as in an electride, count as an atom's unless the density has a maximum there."], "structure": {"cell": {"a": 4.365, "b": 11.33, "c": 14.109}, "sites": [["Sr", "4c", 0, 0.0144, 0.25], ["Sr", "8f", 0, 0.269, 0.6056], ["Cu", "4c", 0, 0.3295, 0.25], ["Cu", "8f", 0, 0.445, 0.0799], ["Zn", "4a", 0, 0, 0]], "relaxed_in": "r²SCAN", "starting_structure": "a calculated one from the Alexandria database"}, "values": {"mean_charges_e": {"Sr": 1.21, "Cu": -1.0, "Zn": -0.63}, "charges_of_unlike_sites_e": {"Cu1": -1.29, "Cu2": -0.85}, "mean_basin_volumes_Å3": {"Sr": 22.4, "Cu": 26.9, "Zn": 26.6}}, "ground_state": {"method": "r²SCAN", "program": "our DFT code", "energy_above_hull_meV_per_atom": 50, "magnetic_order": "none"}, "run_times": {"this_property": ["Our DFT code, r²SCAN single point with Bader charges (14 atoms, 288 k-points): 18 s on 16 vCPUs (AMD EPYC)."]}}